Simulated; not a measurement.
{"property": "adsorption energy", "adsorbate": "S", "adsorbate_name": "sulfur atom", "adsorbate_formula": "S", "surface": "bare monoclinic ZrO₂(-111)", "series": ["Adsorption of single atoms on bare monoclinic ZrO₂(-111), changing the element", "Adsorption of S on bare oxides, changing the oxide"], "definition": "The energy of the slab with one adsorbate, less those of the relaxed clean slab and the free adsorbate, so that a negative one means binding. It has no zero-point, thermal or spin–orbit term.", "method": "Plane-wave PAW DFT, with a dipole correction and Gaussian smearing of 0.01 eV, extrapolated to none. r²SCAN+rVV10 relaxed the slabs at a cutoff of 570 eV with the Γ point. rev-vdW-DF2, RPBE-D3, HSE06-D3 and ωB97M-V are self-consistent single points on those structures, at 510 eV (570 for ωB97M-V). D3 is the dftd3 library's, with zero damping for RPBE and Becke–Johnson damping for HSE06. The free adsorbate is in a box, at Γ. The DFT code's cutoffs are the middle of a smooth edge, and its single points have its search for lower electronic states. The slab's runs have no spin, and that with the adsorbate was tested for a magnetic state.", "slab": "The slab was cut from the bulk crystal, with 3 trilayers, of which the lowest is held. Its back is bare and relaxed. Its cell has 72 O and 36 Zr, and one adsorbate on one side, which is 0.75 per nm².", "search": "The learned potential PET-MAD with D3 proposed poses from 64 starts and 8 further moves. DFT took a few steps in 20 trials, starting with 0 or 2 unpaired electrons, and went on to relax 2. The search didn't look for reactions with the surface or for sites beneath it, which may lie lower. Starts were put in contact, so a barrier may lie between the gas and a structure here.", "known_errors": "Against 25 measured energies of small molecules on bare MgO, TiO₂ and ZnO, r²SCAN+rVV10 passed our check. It missed them by 0.12 eV on average (20% of their mean), always binding too strongly, and changes between like cases by 0.08 eV (23%). The other methods' errors in the energies were 9% in rev-vdW-DF2, 17% in RPBE-D3, 24% in HSE06-D3 and 19% in ωB97M-V. None of those adsorbates had S, so this case counts as unchecked. In 76 adsorptions of molecules on silicon and, less often, its oxide and nitride, mostly weak ones, the mean differences from our values corrected to CCSD(T) were 8% (0.05 eV) for r²SCAN+rVV10, 10% for rev-vdW-DF2, 12% for ωB97M-V, 15% for RPBE-D3 and 17% for HSE06-D3. In 70 random cases, two searches that were at least as thorough as this one differed by over 0.05 eV in five (by up to 1.2 eV, or about 50%), and in a sixth only one of them found a minimum with the molecule whole. So a lower structure is missed in a few per cent or more. In 25 cases, 1.3 to 2 times the area moved the energy by 0.02 eV on average (1%), and 0.19 at most. In 27 cases on nine crystalline faces, a slab half as thick again moved it by 0.01 eV on average (1%) and 0.08 at most, but on rutile TiO₂(110) the thickness moved it by up to 0.3 eV (12%).", "adsorption_energy_eV": {"r²SCAN+rVV10": -2.73, "rev-vdW-DF2": -2.73, "RPBE-D3": -2.41, "HSE06-D3": -2.87, "ωB97M-V": -2.67}, "in_r²SCAN+rVV10": {"geometry": {"about": "A bond here is a distance within 0.4 Å of the sum of two covalent radii, or 0.3 Å with H.", "binding": "It is bonded to 1 O and 2 Zr of the surface.", "bonds_to_the_surface": {"adsorbate S to surface Zr (which had bonds to 6 O)": {"ang": [2.63, 2.7], "bond_index_ICOBI": [0.5, 0.43]}, "adsorbate S to surface O (which had bonds to 3 Zr)": {"ang": [1.72], "bond_index_ICOBI": [0.85]}}, "height_of_its_lowest_S_over_the_outermost_O_ang": 0.82, "largest_move_in_the_slab_but_for_H_ang": {"O": 0.21}, "shortest_distance_to_its_periodic_images_ang": 11.97}, "parts_of_the_energy_eV": {"straining_the_slab": 0.65, "joining_the_two_in_those_shapes": -3.38}, "rVV10's_term_within_the_whole_eV": -0.18, "bader_charges_e": {"net_on_the_adsorbate's_atoms": -0.11, "at_its_closest_bonds_before_and_after": {"surface Zr (which had bonds to 6 O)": [2.65, 2.61], "surface O (which had bonds to 3 Zr)": [-1.36, -1.22]}}, "shift_of_the_vacuum_level_on_adsorption_eV": 0.09, "moments_muB": {"free_adsorbate": 2.0, "clean_slab": 0.0, "slab_with_the_adsorbate": 0.0, "of_which_on_the_adsorbate_by_hirshfeld": 0.0}, "vibrations": {"about": "Harmonic and unscaled. The slab is fixed but for atoms bonded to the adsorbate (unless 6.5 or more times as heavy as their partner), so some modes are partly the slab's. The zero-point change is with all of it fixed. The adsorbed list has only modes with over 12% of their kinetic energy on the adsorbate. Modes against the surface are rough, and those under 100 cm⁻¹ aren't listed.", "adsorbed_per_cm": [754], "change_of_zero_point_energy_on_adsorption_eV": 0.05}, "other_relaxed_structures": [{"binding": "It is bonded to 1 O and 1 Zr of the surface.", "closest_bonds": ["adsorbate S to surface Zr (which had bonds to 6 O), 2.50 Å", "adsorbate S to surface O (which had bonds to 2 Zr), 1.70 Å"], "energy_from_the_same_zero_eV": -2.32}], "structure": {"about": "In Å, from the slab's nearest atom, with z along the outward normal.", "cell_ang": [[11.97, 0.0, 0.0], [-4.981, 11.115, 0.0], [0.0, 0.0, 26.0]], "adsorbate": ["S -0.65 0.89 1.33"], "nearest_atoms_of_the_slab": ["O 0.00 0.00 0.00", "Zr -2.08 0.57 -0.86", "Zr 1.09 2.13 -0.33", "O -0.79 2.09 -1.60", "O 2.62 1.19 0.52", "O -0.06 4.02 0.04", "O -3.22 2.37 -0.77", "O -1.57 -1.45 -1.40", "Zr 0.50 -2.06 -0.67", "O -3.98 0.03 -0.44"]}}, "orbital_levels_from_the_vacuum_eV": {"about": "A thin slab's edges differ from a thick crystal's, and may be those of either face. An empty level within 1.2 eV of the vacuum is left out.", "r²SCAN+rVV10": {"clean_slab_over_the_whole_zone": {"highest_filled": -6.85, "lowest_empty": -2.74}, "free_adsorbate": {"highest_filled": -6.37, "lowest_empty": -5.07}, "with_the_adsorbate_on_the_mesh": {"highest_filled": -6.63, "lowest_empty": -2.88, "shares_of_those_on_the_adsorbate": [0.58, 0.34]}}, "HSE06": {"clean_slab_over_the_whole_zone": {"highest_filled": -7.54, "lowest_empty": -2.34}, "free_adsorbate": {"highest_filled": -7.0, "lowest_empty": -4.73}, "with_the_adsorbate_on_the_mesh": {"highest_filled": -7.2, "lowest_empty": -2.42, "shares_of_those_on_the_adsorbate": [0.61, 0.12]}}}, "runs_below": "They are those on the slab with its adsorbate, and any that ran out of memory. The references' had like inputs, and are left out with their warnings. The first steps were stopped after six on purpose, which the DFT code can call a failure.", "run_times": ["search for poses with the learned potential PET-MAD-S 1.6.0 and D3 (109 atoms): 616 s on 16 vCPUs (AMD EPYC).", "r²SCAN+rVV10 first steps from several poses in the DFT code, 5 runs (109 atoms): 355 to 734 s each on 8 vCPUs (AMD EPYC, Intel Xeon).", "r²SCAN+rVV10 forces at displaced structures, for vibrations, in the DFT code (109 atoms): 1,346 s on 8 vCPUs (Intel Xeon).", "r²SCAN+rVV10 single point, 2 runs (109 atoms): 501 to 754 s each on 8 vCPUs (Intel Xeon).", "rev-vdW-DF2 and RPBE single points (109 atoms): 64 s on 8 vCPUs (Intel Xeon).", "HSE06 single point (109 atoms): 585 s on 8 vCPUs (AMD EPYC).", "ωB97M-V single point (109 atoms): 2,213 s on 8 vCPUs (AMD EPYC)."]}